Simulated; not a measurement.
{"formula": "Sr2LaTaN4", "space_group": "Pmn2_1", "property": "piezoelectric response", "method": {"name": "r²SCAN, from the Berry phases and stresses of strained cells, the Born charges and the vibrations at Γ, at 0 K", "program": "dft", "known_error": "In our tests of r²SCAN on three crystals like wurtzite, d₃₃ was 2 to 20% from the measured one, and a soft crystal's coefficients, or those whose electrons' and atoms' parts largely cancel, can be much further off."}, "notes": ["The coefficients are the independent ones of one domain, in Voigt's notation, with x along a and y in the plane of a and b. e is for a held strain, and d for a free crystal. Both change sign in the inverted crystal.", "The values leave out spin–orbit coupling.", "The remaining notes are on the crystal's structure and ground state.", "The gap in r²SCAN is typically 20 to 30% too narrow, by our tests."], "structure": {"cell": {"a": 7.745, "b": 7.073, "c": 5.701}, "sites": [["Sr", "4b", 0.2449, 0.167, 0], ["La", "2a", 0, 0.3609, 0.4941], ["Ta", "2a", 0, 0.6735, 0.9721], ["N", "2a", 0, 0.405, 0.0621], ["N", "2a", 0, 0.6662, 0.6345], ["N", "4b", 0.2183, 0.8053, 0.0495]], "relaxed_in": "r²SCAN", "starting_structure": "a calculated one from the Alexandria database"}, "values": {"largest_longitudinal_e_C_per_m2": 1.6, "largest_longitudinal_d_pC_per_N": 53.5, "largest_shear_d_pC_per_N": 61.7, "size_of_hydrostatic_d_pC_per_N": 14.0, "largest_longitudinal_g_mV_m_per_N": 217, "largest_thickness_coupling_k2_percent": 17.7, "largest_shear_thickness_coupling_k2_percent": 33.1, "largest_clamped_film_e31f_C_per_m2": 2.08, "largest_harvesting_figure_GPa": 25.2, "e_C_per_m2": {"e15": 0.31, "e24": 0.17, "e31": 0.4, "e32": 0.6, "e33": -1.6}, "d_pC_per_N": {"d15": 7.4, "d24": 3.7, "d31": 13.7, "d32": 25.8, "d33": -53.5}, "elastic_constants_GPa": {"C11": 125, "C12": 88.0, "C13": 67.0, "C22": 139, "C23": 78.1, "C33": 84.7, "C44": 46.1, "C55": 42.3, "C66": 1.4}}, "ground_state": {"method": "r²SCAN", "program": "dft", "energy_above_hull_meV_per_atom": 18, "magnetic_order": "none"}, "notes_on_the_results": {"notes": ["The longitudinal e is largest in size along c, at −1.60 C/m². Of that, +0.69 comes from the electrons with the atoms held, and −2.29 from the atoms' shifts.", "A plate's most nearly longitudinal thickness vibration has a coupling k² of up to 17.7%, with the plate's normal along c. Along it, the static permittivity with the cell held is 15.9, and the stiffness against stretching is 85 GPa. A shear thickness vibration's k² is up to 33.1%, with the normal along (x, y, z) = (0.35, 0.49, 0.80). Its motion is along (x, y, z) = (−0.48, −0.55, 0.68), with an e of 0.90 C/m² in size and a stiffness at zero field of 13.1 GPa. The static permittivity along that normal is 14.1.", "In a film that its substrate holds in the plane, the transverse coefficient e₃₁,f, which is the charge on its faces for a stretch in the plane, is up to 2.08 C/m² in size, with the film's normal along c. With that normal, e₃₁,f is +2.08 C/m² for a stretch along (x, y, z) = (0.00, 1.00, 0.00), against +1.66 for one across that. Of the +2.08, −1.10 comes from the electrons with the atoms held, and +3.18 from the atoms' shifts. The harvesting figure e₃₁,f²/ε is up to 25.2 GPa, with the normal along c, where the film's relative permittivity is 19.3.", "In size, the largest longitudinal d is 53.5 pC/N, along c. The largest voltage coefficient g of a plate with electrodes on its faces, which is d over the free crystal's permittivity, both along its normal, is 217 mV m/N, along c. The largest shear coefficient of any cut is 61.7 pC/N in size, with the field along (x, y, z) = (0.00, 0.57, 0.82), and the shear in a plane that contains the field. The hydrostatic coefficient, which is the polarisation that an equal pressure on all sides gives, is 14.0 pC/N in size. For a field along the polar axis, in whichever sense gives the larger result, the least of the three principal strain coefficients is −25.8 pC/N."]}, "run_times": {"this_property": ["r²SCAN DFPT Γ-point phonons, permittivity and Born charges with their ground state (16 atoms, 48 k-points, further k-points of its own for the field's response): 42 s on 16 vCPUs (AMD EPYC).", "r²SCAN single point with Berry-phase polarisation, 7 runs (16 atoms, 80 k-points): 41 to 68 s each on 4 vCPUs (Intel Xeon), summing to 5.9 min.", "Together these used 35 vCPU-minutes."]}}